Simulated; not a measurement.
{"formula": "DyPtP", "space_group": "P-6m2", "property": "plasma frequency and Fermi velocity", "method": {"name": "r²SCAN", "program": "Our DFT code and BoltzTraP2 26.3.1", "known_error": "In our tests on 28 metals, its plasma frequencies missed the measured ones by 13% in the median and were mostly too high, most of all in the magnets Fe and FeSn, at 1.7 and 2.6 times the measured."}, "notes": ["BoltzTraP2 interpolated the bands from 270 irreducible k-points. The sums over the Fermi surface are at 300 K, without spin–orbit coupling. The plasma frequency is Drude's, unscreened. All electrons are taken to have one mean free path λ, which isn't calculated. Correlations that make electrons heavier are left out.", "The remaining notes are on the crystal's structure and ground state.", "Dy is calculated as trivalent, with its 4f electrons held in the core, so their moment and levels are left out. Its PAW file is pslibrary's, regenerated with an added f projector that was set by agreement with VASP.", "The ground state's values with spin–orbit coupling are our DFT code's without it, plus the changes that VASP finds in r²SCAN, since our DFT code can't add it with our PAW files that hold 4f electrons in the core."], "caution": "The crystal's structure or ground state is in some doubt; see the notes after the results.", "structure": {"cell": {"a": 4.1, "c": 3.888}, "sites": [["Dy", "1a", 0, 0, 0], ["Pt", "1d", "1/3", "2/3", 0.5], ["P", "1f", "2/3", "1/3", 0.5]], "relaxed_in": "r²SCAN", "starting_structure": "a calculated one from the Materials Project"}, "values": {"plasma_frequency_eV": 4.27, "rms_fermi_velocity_1e5_m_per_s": 6.03, "resistivity_times_mean_free_path_1e-16_ohm_m2": 17.7, "lowest_plasma_frequency_eV": 4.26, "highest_plasma_frequency_eV": 4.27, "resistivity_times_mean_free_path_along_best_axis_1e-16_ohm_m2": 15.4, "resistivity_times_mean_free_path_along_worst_axis_1e-16_ohm_m2": 19.2}, "ground_state": {"method": "r²SCAN", "program": "our DFT code", "energy_above_hull_meV_per_atom": 0, "magnetic_order_without_4f_moments": "none"}, "notes_on_the_results": {"notes": ["The plasma frequency is 4.27 eV in the ab plane and 4.26 along c, with a root mean square of 4.27. On their own k-mesh, these sums have 0.36 states per eV and atom at the Fermi level.", "The resistivity times λ is 19.2 × 10⁻¹⁶ Ω m² in the ab plane and 15.4 along c, with a harmonic mean of 17.7.", "The remaining notes are on the crystal's structure and ground state.", "Only estimates put some other structures of this formula higher, so one may still be lower. They rest on stored DFT results in VASP's r²SCAN, shifted by a fit to the scale of our DFT code's r²SCAN. Only the shift depends on structures that a learned potential relaxed."]}, "run_times": {"this_property": ["Our DFT code, r²SCAN single point with band energies, 3 runs (3 atoms, 10×10×10 k-mesh): from 10 s (bands at 112 k-points) to 13 s (bands at 320 k-points) on 4 vCPUs (AMD EPYC), summing to 35 s.", "BoltzTraP2, band interpolation and Boltzmann transport, 2 runs (3 atoms, 3 bands): 7 s (112 irreducible k-points) and 8 s (270 irreducible k-points) on 4 vCPUs (Intel Xeon).", "Together these used 3.3 vCPU-minutes."]}}